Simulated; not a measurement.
{"formula": "Be4Si2O7(OH)2", "space_group": "Cmc2_1", "property": "refractive index and optical absorption", "method": {"name": "r²SCAN by independent particles, moved to HSE06's gap, without excitons, local fields, phonons or spin–orbit coupling", "program": "dft", "known_error": "In our tests on 54 crystals with direct gaps over 1.2 eV, it missed the refractive index measured below the gap by 3% on average, while Abbe numbers were about a quarter too high, and absorption near the edge was often only half the measured."}, "notes": ["The onsets share the error of HSE06's gap. In our tests on 19 crystals other than halides to which it gave over 6 eV, HSE06 missed the measured gap, mostly an edge of absorption, by 0.65 eV on average, and was usually too narrow.", "The remaining notes are on the crystal's structure and ground state.", "The gap in r²SCAN is typically 20 to 30% too narrow, by our tests."], "values": {"refractive_index_at_long_wavelengths": 1.58, "electronic_permittivity": 2.48, "refractive_index_at_589_nm": 1.58, "refractive_index_at_589_nm_by_polarisation": {"along a": 1.57, "along b": 1.59, "along c": 1.59}, "birefringence_at_long_wavelengths": 0.023, "birefringence_at_589_nm": 0.024, "abbe_number": 95, "onset_of_direct_absorption_at_1_per_μm_eV": 8.22, "onset_above_band_gap_eV": 0.39, "onset_of_direct_absorption_at_10_per_μm_eV": 8.94, "direct_absorption_at_589_nm_per_μm": 0, "efficiency_of_an_ideal_solar_cell_0.5_μm_thick_by_direct_absorption_percent": 0.0}, "measured": ["Measured: refractive index 1.602 (bertrandite, at 589 nm).", "Measured: refractive index 1.605 (bertrandite, at 589 nm, single tabulated index).", "Measured: size of the birefringence 0.027 (bertrandite, single crystal)."], "structure": {"cell": {"a": 8.703, "b": 15.224, "c": 4.564}, "sites": [["Be", "8b", 0.1723, 0.0528, 0], ["Be", "8b", 0.1737, 0.2797, 0.4949], ["H", "4a", 0, 0.1336, 0.7932], ["H", "4a", 0, 0.1997, 0.2804], ["Si", "8b", 0.1749, 0.3859, 0.9966], ["O", "4a", 0, 0.089, 0.9438], ["O", "4a", 0, 0.2439, 0.433], ["O", "4a", 0, 0.4159, 0.9345], ["O", "8b", 0.2065, 0.2905, 0.8448], ["O", "8b", 0.2085, 0.0429, 0.3499], ["O", "8b", 0.2098, 0.3757, 0.345]], "relaxed_in": "r²SCAN", "starting_structure": "a measured one from the Crystallography Open Database"}, "ground_state": {"method": "r²SCAN", "program": "dft", "energy_above_hull_meV_per_atom": 0, "magnetic_order": "none"}, "notes_on_the_results": {"notes": ["Every transition is moved up by 1.20 eV, which makes the least direct gap 7.99 eV, as in HSE06. The band gap in HSE06 is 7.82 eV, and without phonons nothing is absorbed between the two.", "The transition across r²SCAN's least direct gap, at Γ, is weak: its Kane energy 2|p|²/m is 0.74 eV, as a mean over polarisations (0.00 along a, 0.00 along b and 2.2 along c). The first transition at that point whose mean Kane energy is 1 eV or more lies 0.39 eV higher.", "Some polarisation reaches 1 per μm at 8.03 eV, and at 8.36 eV all of them do, a spread of 0.33 eV. By axis, it is first reached at 8.36 eV along a, 8.34 eV along b and 8.03 eV along c."]}, "run_times": {"this_property": ["HSE06 single point with band energies (34 atoms, 32 k-points, bands at 3 k-points): 54 s on 16 vCPUs (AMD EPYC).", "r²SCAN single point with independent-particle optics, 2 runs (34 atoms, 60 k-points): 37 s (1 k-point for the optics, 61 empty bands) and 6.3 min (87 empty bands) on 4 vCPUs (AMD EPYC).", "Together these used 42 vCPU-minutes."]}}